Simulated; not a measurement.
{"formula": "La4InGa2", "space_group": "R-3m", "property": "optical response and colour of a metal", "method": {"name": "r²SCAN", "program": "dft", "known_error": "In our tests on 21 metals, its reflectance near 633 nm missed the measured one by 4 percentage points in the median, but by 19 to 28 in copper, TiN and AuAl₂, and in an earlier test by 38 in VN."}, "notes": ["The spectrum is that of independent particles, without local fields or spin–orbit coupling. The free electrons' damping isn't calculated, but taken as 0.1 eV. The transitions between bands are smeared by 0.1 eV, and their lifetimes, which would smooth peaks and dips, are left out.", "A reflectance is a flat surface's at normal incidence, and the colour is that of its mirror reflection in daylight. They and ε are means over polarisations. The film is free-standing and has that mean ε, and the sunlight is AM1.5G. The sphere is far smaller than the wavelength, and a value for a range is a mean over photon energy. The dip is the lowest clear local minimum from 390 to 750 nm, and its place is only rough.", "r²SCAN misplaces the f levels of La, so the transitions from or to them are unreliable.", "The lowest plasmon is taken as the first energy at which ε₁ rises through zero with an ε₂ under 2, or under 5 if that zero is sharp. The strongest peak of energy loss can lie far higher. Over 8 eV ε₁ often grazes zero, so the plasmon can be many eV wide, and another zero could have counted. Its energy hasn't been tested against measurement."], "values": {"unscreened_plasma_energy_of_free_electrons_eV": 2.55, "least_unscreened_plasma_energy_over_polarisations_eV": 2.44, "polarisation_of_plasmon_and_onset": "none, as they are those of the mean ε", "lowest_plasmon_eV": 11.51, "interband_onset_eV": null, "reflectance_percent": {"450 nm": 60, "550 nm": 55, "633 nm": 55, "650 nm": 56}, "permittivity_at_633_nm": {"ε1": -1.4, "ε2": 20}, "dip_in_reflectance": {"wavelength_nm": 580, "reflectance_percent": 54}, "interband_ε2": {"0.5 eV": 67, "0.75 eV": 45, "1 eV": 35, "1.25 eV": 33, "1.5 eV": 27, "2 eV": 20, "3 eV": 11, "5 eV": 5.8}, "plasmonic_quality_−ε1/ε2_at_633_nm": 0.07, "colour_CIELAB": {"L*": 79, "a*": 1, "b*": -4, "C*": 4}, "sunlight_absorbed_by_an_opaque_piece_percent": 41, "daylight_through_a_10_nm_film_percent": 22, "width_of_hyperbolic_range_eV": 0.0, "absorption_of_a_small_sphere_in_water_um2_per_um3": {"400 to 700 nm": 16, "700 to 1350 nm": 5.0}, "mean_interband_ε2_from_800_to_2500_nm": 40}, "structure": {"cell": {"a": 5.335, "c": 25.956}, "sites": [["La", "6c", 0, 0, 0.132], ["La", "6c", 0, 0, 0.3837], ["In", "3a", 0, 0, 0], ["Ga", "6c", 0, 0, 0.2514]], "relaxed_in": "r²SCAN", "starting_structure": "a calculated one from the Alexandria database"}, "ground_state": {"method": "r²SCAN", "program": "dft", "energy_above_hull_meV_per_atom": 112, "magnetic_order": "none"}, "notes_on_the_results": {"notes": ["The free electrons' plasma energy is 2.55 eV (2.6 across c and 2.4 along c). The mean ε₁ first rises through zero at 0.34 eV, but with an ε₂ of 85 that is too damped to count as a plasmon. The lowest zero that is sharp, or has little loss, is the plasmon at 11.51 eV.", "The mean ε₂ of the transitions between bands is already over 1 at 0.3 eV, the lowest energy that is looked at, so no onset is given. A clear window, in which it stays under 1 just above the plasmon, is looked for only where the plasmon lies under 5 eV.", "The absorption of a small sphere of it in water has no strong, clear peak between 0.5 and 5 eV, but rises to 89 μm² per μm³ by 5 eV. The sphere's plasmon needs ε₁ near −3.5 and a small ε₂.", "From 0.85 eV to 1.21 eV, ε₁ is negative for one polarisation and positive for another, and that is the widest of several such stretches. But to count as hyperbolic it has to be larger in size than ε₂ in both, and no such range is 0.05 eV wide. Within that stretch it comes nearest at 1.00 eV, where ε is −1.8 + 37i across c and 12 + 33i along c."]}, "run_times": {"this_property": ["r²SCAN single point with independent-particle optics (7 atoms, 256 k-points, 149 bands, k·p interpolation between the k-points): 2.5 min on 4 vCPUs (Intel Xeon)."]}}